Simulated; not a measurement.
{"formula": "Fe3Ni20B6", "space_group": "Fm-3m", "property": "plasma frequency and Fermi velocity", "method": {"name": "r²SCAN", "program": "The DFT code and BoltzTraP2 26.3.1", "known_error": "In our tests on 28 metals, its plasma frequencies missed the measured ones by 13% in the median and were mostly too high, most of all in the magnets Fe and FeSn, at 1.7 and 2.6 times the measured."}, "notes": ["BoltzTraP2 interpolated the bands from 1240 irreducible k-points. The sums over the Fermi surface are at 300 K, without spin–orbit coupling. The plasma frequency is Drude's, unscreened. All electrons are taken to have one mean free path λ, which isn't calculated. Correlations that make electrons heavier are left out.", "These are the figures of the magnetic order that is given, and can change much with that order.", "The remaining notes are on the crystal's structure and ground state.", "r²SCAN can give a metal moments that are too large, or that the real one lacks, and can choose the wrong order."], "values": {"plasma_frequency_eV": 2.73, "rms_fermi_velocity_1e5_m_per_s": 2.29, "resistivity_times_mean_free_path_1e-16_ohm_m2": 17.4, "spin_polarisation_of_current_percent": 48}, "structure": {"cell": {"a": 10.371}, "sites": [["Fe", "4a", 0, 0, 0], ["Fe", "8c", 0.25, 0.25, 0.25], ["Ni", "32f", 0.382, 0.382, 0.382], ["Ni", "48h", 0, 0.1694, 0.1694], ["B", "24e", 0.2724, 0, 0]], "relaxed_in": "r²SCAN", "starting_structure": "a calculated one from the Materials Project"}, "ground_state": {"method": "r²SCAN", "program": "dft", "energy_above_hull_meV_per_atom": 0, "magnetic_order": "ferromagnetic"}, "notes_on_the_results": {"notes": ["The mean plasma frequency is 2.35 eV for the majority spin and 1.40 eV for the minority spin, which add in squares. In these sums the two spins have 0.23 and 0.30 states per eV and atom, with root-mean-square velocities of 2.97 and 1.56 × 10⁵ m/s. With one relaxation time, the current's spin polarisation is 48%, in favour of the majority spin."]}, "run_times": {"this_property": ["r²SCAN single point with band energies, 25 runs (29 atoms, 8×8×8 k-mesh, spin-polarised): from 40 s (bands at 20 k-points) to 1.9 min (bands at 160 k-points) on 16 vCPUs (AMD EPYC), summing to 35 min.", "BoltzTraP2, band interpolation and Boltzmann transport, 6 runs (29 atoms): from 9 s (27 bands, 35 irreducible k-points) to 44 s (28 bands, 1,240 irreducible k-points) on 4 vCPUs, summing to 96 s.", "Together these used 9.4 vCPU-hours."]}}